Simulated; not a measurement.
{"property": "hyperfine couplings of a paramagnetic defect, as ESR and ENDOR would see them", "host": "4H-SiC", "formula": "SiC", "defect": "vanadium (V, which isn't a vacancy) on a site of Si next to an interstitial H", "symbol": "V_Si–H_i", "charge": -1, "spin_S": "1/2", "lies_on": "the hexagonal site of Si", "method": "Every coupling is calculated by DFT, and not measured, in the plane-wave PAW program VASP 6.6.1 (a patched build), with the tensors as in Szász, Hornos, Marsman and Gali (Phys. Rev. B 88, 075202). Each is under its method's name: the screened hybrid HSE06; DD-PBE0, an unscreened hybrid with a share of 1/ε∞ = 0.151 of exact exchange (with ε∞ from r²SCAN in our DFT code); the meta-GGA r²SCAN; or the GGA PBEsol. With less exact exchange a trapped carrier tends to spread further. The cell has 160 sites, on r²SCAN's lattice from our DFT code, with the Γ point alone, a cutoff of 400 eV and the PAW files C, H, Si_GW and V_pv. The starting structure and the spin came from an earlier search over sites, shapes and spins, in r²SCAN and HSE06 in our DFT code. HSE06 relaxed it at that spin, aiming at forces under 0.05 eV/Å. Each method was then made self-consistent at that one structure and spin, from HSE06's orbitals. To show the one k-point's error, which is probably smaller in the hybrids, PBEsol was also run on a 2×2×2 Monkhorst–Pack mesh. The contact term includes VASP's perturbative term for the core's polarisation at C and V, which VASP finds with a GGA's potential in every method. It leaves out the frozen core's polarisation at Si. The calculation is scalar-relativistic, with no spin–orbit coupling, and so has no g shift and no orbital term. It has no vibrations either. Nuclear spins, moments and abundances are from EasySpin's table, after Stone (IAEA INDC(NDS)-0658 and 0650). For V the quadrupole moment is from Stone's later table (INDC(NDS)-0833).", "lab_check": "For transition-metal guests' own nuclei, the method missed its check against 28 measured couplings: HSE06's median error in a coupling's size was 39%, with 8 within 30%. DD-PBE0's was 39%, r²SCAN's 51% and PBEsol's 48%. Even the 16 d³ and d⁵ ions of V to Fe, which have little orbital moment, were all too small in size in HSE06, by 30 to 57%. The 5 d⁷ and d⁸ ions of Co, Ni and Cu, whose orbital term is left out, were all too large, by 15 to 216%. For nuclei other than transition-metal guests' own, the method passed its check against 73 measured couplings of 45 centres: HSE06's median error in a coupling's size was 7%, with 65 within 30%. DD-PBE0's was 7%, r²SCAN's 10% and PBEsol's 19%. HSE06's median error in 16 measured quadrupole couplings' sizes was 8%, and 58 of 71 centres had the point group of their source's model. Signs weren't checked, and many of the measured values were read from abstracts or from others' tables. Another 8 measured centres have no finished calculation.", "known_error": "In tests in HSE06 on a few centres, the largest coupling of the atom with the most spin changed by up to 7% in a cell twice as large (5 centres, in SiC, AlN, Si₃N₄ and HfO₂), by up to 3% with a higher cutoff and finer grids (9 centres), and by under 1% when relaxed further (10). In the first two of those tests, weaker couplings changed by up to 11% and 6%. All of those were at the Γ point. For five more centres in smaller cells of InGaZnO₄, In₂O₃ and ZnO, three of them at a mean-value point, the higher cutoff and finer grids changed none by over 4%. In narrower gaps the spin reaches further, and the errors are larger: for Se⁺ in Si, in PBEsol, 512 sites on a mesh changed the nearest Si's coupling by about 20%, and a weaker one by over a factor of two. Each PAW file was tested on a few small radicals or free ions, against all-electron X2C in PySCF in the same functional, with the coupling's operator by our own code. Each isotope below has VASP's error in a for the worst test with s-like spin, and for the worst with pure p or d spin, whose a comes from polarisation alone, where there was such a test. Those errors are percentages of the all-electron HSE06 value, and a positive one lies on the side away from zero. With p or d spin, much of r²SCAN's and PBEsol's difference from HSE06 in a is this error in the core's treatment, so b and the atoms' spins compare the functionals more fairly. The field gradients weren't tested in that way. Quadrupole couplings of B, Zn, Ga, Ge and In may be somewhat off. Searching 61 defects again, with three times the random moves, found a lower state at 7 of their 183 stable charges (4%).", "definitions": "Couplings are for H = S·A·I, with the state's whole spin S, and include the sign of the isotope's magnetic moment. The isotropic part a is the contact term. The axial part b is half of the dipolar principal value of largest size, so an axial tensor has a + 2b along its axis and a − b across it. At g = 2, 28.0 MHz splits a line by 1 mT. Vzz is the electric field gradient's principal value of largest size, and η is |Vxx − Vyy|/|Vzz|. In the methods other than HSE06, b and Vzz are from the principal values whose axes lie nearest to HSE06's. An atom's spin is the net spin, in electrons, of all the space that is nearer to it than to any other atom, so a vacancy's is shared among its neighbours. The parts by angular momentum are those within its PAW sphere, which misses much of a diffuse orbital and can take in some of a neighbour's. Places are in Å from the defect's middle. They and the axes are in the Cartesian frame of the primitive cell below. A small v is a vacancy.", "notes": ["In HSE06, DD-PBE0 and PBEsol the spin has clearly less symmetry than the point group given, so the values there are means over unlike nuclei or directions.", "In PBEsol on the mesh a level is partly filled, or a filled one lies above an empty one, so there the state isn't a gapped ground state at this spin.", "Spin lies in the d shell of V. Except in high-spin d⁵ and octahedral d³, the missing orbital term can change its couplings by up to a factor of three, or even their sign."], "structure_in_HSE06": {"in_words": "One V lies on a 4-fold site of Si, with 1 H at 1.66 Å and 4 C at 1.97 to 2.07 Å. One H lies between the sites, with 1 V at 1.66 Å, 3 Si at 1.86 to 1.92 Å and 3 C at 2.22 to 2.23 Å. Those two atoms are 1.66 Å apart.", "atoms_as_element_x_y_z_spin": ["V 0.00 0.00 0.83 0.99", "H 0.00 0.00 -0.83 0.02", "Si 0.01 -1.72 -1.55 0.00", "Si -1.51 0.90 -1.56 0.01", "Si 1.53 0.90 -1.56 0.01", "C 0.01 -1.90 0.32 -0.03", "C -1.64 0.99 0.30 -0.02", "C 1.66 0.99 0.30 -0.02", "C 0.01 0.02 2.90 0.01", "C -1.56 -0.88 -2.22 0.00", "C 1.57 -0.88 -2.22 0.00", "C 0.01 1.82 -2.22 0.00"]}, "spin_on_all_atoms_by_element": {"HSE06": {"C": -0.06, "H": 0.02, "Si": 0.06, "V": 0.99}, "DD-PBE0": {"C": -0.04, "H": 0.03, "Si": 0.07, "V": 0.95}, "r²SCAN": {"C": -0.04, "H": 0.03, "Si": 0.08, "V": 0.94}, "PBEsol": {"C": 0.01, "H": 0.03, "Si": 0.1, "V": 0.86}, "PBEsol on the mesh": {"C": 0.0, "H": 0.03, "Si": 0.1, "V": 0.87}}, "isotopes": {"⁵¹V": {"I": "7/2", "γ/2π_MHz/T": 11.213, "Q_barn": -0.052, "natural_abundance_percent": 99.75, "tests_on_radicals": {"with pure d spin": {"all_electron_a_in_HSE06_MHz": -278, "VASP's_error_percent": {"HSE06": 1, "PBEsol": 5}}}}, "¹H": {"I": "1/2", "γ/2π_MHz/T": 42.577, "natural_abundance_percent": 99.9885, "tests_on_radicals": {"with s-like spin": {"all_electron_a_in_HSE06_MHz": 1440, "VASP's_error_percent": {"HSE06": 0, "r²SCAN": 1, "PBEsol": 0}}}}, "²⁹Si": {"I": "1/2", "γ/2π_MHz/T": -8.465, "natural_abundance_percent": 4.6832, "tests_on_radicals": {"with s-like spin": {"all_electron_a_in_HSE06_MHz": -416, "VASP's_error_percent": {"HSE06": 1, "r²SCAN": -5, "PBEsol": 2}}, "with pure p spin": {"all_electron_a_in_HSE06_MHz": -145, "VASP's_error_percent": {"HSE06": 3, "r²SCAN": -15, "PBEsol": 8}}, "VASP's_error_in_b_in_HSE06_percent": -1}}, "¹³C": {"I": "1/2", "γ/2π_MHz/T": 10.708, "natural_abundance_percent": 1.07, "tests_on_radicals": {"with s-like spin": {"all_electron_a_in_HSE06_MHz": 288, "VASP's_error_percent": {"HSE06": 1, "r²SCAN": 9, "PBEsol": 5}}, "with pure p spin": {"all_electron_a_in_HSE06_MHz": 83.2, "VASP's_error_percent": {"HSE06": 5, "r²SCAN": 40, "PBEsol": 19}}, "VASP's_error_in_b_in_HSE06_percent": 3}}}, "about_the_shells": "No symmetry was imposed on the runs. The approximate point group has those of the crystal's operations that keep the nearby atoms within 0.07 Å (0.2 Å in a flexible network, if its bonds match), and the main spins and their couplings within 15%, in HSE06 or on a mesh if one was run. Spins and tensors are averaged over it, since the supercell and its k-point often have less symmetry than the defect. Where they split like nuclei by more than that, the group found is too low. A shell is the nuclei of one element that lie about as far from the defect's middle and whose principal values match within about 5% of the largest, by symmetry or by chance. Its values are their mean, and its place, neighbours and axis are those of one of them. Only the defect's own atoms, those with the most spin and the most strongly coupled are given, and none that lies nearly as close to the defect's image in the next cell. The values are for one frozen structure, whose spin can be gathered on fewer atoms than ESR finds. A real centre that hops or tunnels between like distortions shows their average, and one on another of the host's sites may differ.", "approximate_point_group": "Cs", "shells": [{"nucleus": "⁵¹V", "count": 1, "role": "the defect's own and the one with the most spin in HSE06", "place_Å": "0.00 0.00 0.83", "neighbours": "1 H at 1.66 Å and 4 C at 1.97 to 2.07 Å", "spin_on_each_atom": {"HSE06": 0.987, "DD-PBE0": 0.948, "r²SCAN": 0.941, "PBEsol": 0.862, "PBEsol on the mesh": 0.871}, "spin_in_its_sphere_in_HSE06": {"s": 0.009, "p": 0.004, "d": 0.981}, "isotropic_a_MHz": {"HSE06": -71.3, "DD-PBE0": -68.5, "PBEsol": -63.9, "PBEsol on the mesh": -61.9}, "core's_part_of_a_in_HSE06_MHz": -250, "axial_b_MHz": {"HSE06": -91.8, "DD-PBE0": -88.8, "r²SCAN": -81.9, "PBEsol": -75.0, "PBEsol on the mesh": -62.3}, "principal_values_in_HSE06_MHz": [-255, 25.0, 16.0], "axis_of_b_in_HSE06": "0.00 0.91 -0.42", "quadrupole_coupling_eQVzz/h_MHz": {"HSE06": 12.6, "DD-PBE0": 12.2, "r²SCAN": 11.7, "PBEsol": 11.0, "PBEsol on the mesh": 10.6}, "η_in_HSE06": 0.91}, {"nucleus": "¹H", "count": 1, "role": "the defect's own", "place_Å": "0.00 0.00 -0.83", "from_the_nearest_atom_with_the_most_spin_Å": 1.66, "neighbours": "1 V at 1.66 Å and 2 Si at 1.86 to 1.91 Å", "spin_on_each_atom": {"HSE06": 0.022, "DD-PBE0": 0.025, "r²SCAN": 0.025, "PBEsol": 0.03, "PBEsol on the mesh": 0.029}, "spin_in_its_sphere_in_HSE06": {"s": -0.008, "p": 0.001}, "isotropic_a_MHz": {"HSE06": -31.3, "DD-PBE0": -27.1, "r²SCAN": -23.2, "PBEsol": -21.3, "PBEsol on the mesh": -21.7}, "axial_b_MHz": {"HSE06": 16.9, "DD-PBE0": 16.1, "r²SCAN": 15.9, "PBEsol": 14.5, "PBEsol on the mesh": 14.6}, "principal_values_in_HSE06_MHz": [-51.5, -45.0, 2.5], "axis_of_b_in_HSE06": "0.00 -0.06 1.00"}, {"nucleus": "²⁹Si", "count": 2, "place_Å": "1.53 0.90 -1.56", "from_the_nearest_atom_with_the_most_spin_Å": 2.98, "neighbours": "4 C at 1.87 to 1.92 Å and 1 H at 1.92 Å", "spin_on_each_atom": {"HSE06": 0.007, "DD-PBE0": 0.008, "r²SCAN": 0.009, "PBEsol": 0.009, "PBEsol on the mesh": 0.009}, "spin_in_its_sphere_in_HSE06": {"s": 0.003, "p": 0.004}, "isotropic_a_MHz": {"HSE06": -25.8, "DD-PBE0": -27.3, "r²SCAN": -29.7, "PBEsol": -30.4, "PBEsol on the mesh": -30.3}, "axial_b_MHz": {"HSE06": -1.45, "DD-PBE0": -1.47, "r²SCAN": -1.48, "PBEsol": -1.4, "PBEsol on the mesh": -1.34}, "principal_values_in_HSE06_MHz": [-28.7, -24.5, -24.2], "axis_of_b_in_HSE06": "0.11 -0.06 0.99"}, {"nucleus": "²⁹Si", "count": 2, "place_Å": "1.56 2.71 0.96", "from_the_nearest_atom_with_the_most_spin_Å": 3.13, "neighbours": "4 C at 1.84 to 1.89 Å", "spin_on_each_atom": {"HSE06": 0.006, "DD-PBE0": 0.007, "r²SCAN": 0.008, "PBEsol": 0.008, "PBEsol on the mesh": 0.007}, "spin_in_its_sphere_in_HSE06": {"s": 0.002, "p": 0.004}, "isotropic_a_MHz": {"HSE06": -18.9, "DD-PBE0": -20.0, "r²SCAN": -22.5, "PBEsol": -22.3, "PBEsol on the mesh": -18.3}, "axial_b_MHz": {"HSE06": -1.29, "DD-PBE0": -1.31, "r²SCAN": -1.4, "PBEsol": -1.28, "PBEsol on the mesh": -1.22}, "principal_values_in_HSE06_MHz": [-21.5, -17.9, -17.3], "axis_of_b_in_HSE06": "-0.03 0.98 0.18"}, {"nucleus": "¹³C", "count": 1, "place_Å": "0.01 -1.90 0.32", "from_the_nearest_atom_with_the_most_spin_Å": 1.97, "neighbours": "3 Si at 1.85 to 1.88 Å and 1 V at 1.97 Å", "spin_on_each_atom": {"HSE06": -0.028, "DD-PBE0": -0.023, "r²SCAN": -0.026, "PBEsol": -0.014, "PBEsol on the mesh": -0.014}, "spin_in_its_sphere_in_HSE06": {"s": -0.003, "p": -0.024}, "isotropic_a_MHz": {"HSE06": -18.0, "DD-PBE0": -15.6, "r²SCAN": -17.2, "PBEsol": -12.4, "PBEsol on the mesh": -12.7}, "core's_part_of_a_in_HSE06_MHz": 4.6, "axial_b_MHz": {"HSE06": -0.76, "DD-PBE0": -0.41, "r²SCAN": -0.69, "PBEsol": 0.16, "PBEsol on the mesh": 0.13}, "principal_values_in_HSE06_MHz": [-19.6, -17.8, -16.7], "axis_of_b_in_HSE06": "0.00 0.93 0.37"}, {"nucleus": "¹³C", "count": 2, "place_Å": "1.66 0.99 0.30", "from_the_nearest_atom_with_the_most_spin_Å": 2.0, "neighbours": "3 Si at 1.84 to 1.87 Å and 1 V at 2.00 Å", "spin_on_each_atom": {"HSE06": -0.016, "DD-PBE0": -0.01, "r²SCAN": -0.01, "PBEsol": -0.003, "PBEsol on the mesh": -0.004}, "spin_in_its_sphere_in_HSE06": {"s": -0.003, "p": -0.018}, "isotropic_a_MHz": {"HSE06": -17.3, "DD-PBE0": -15.2, "r²SCAN": -13.8, "PBEsol": -12.9, "PBEsol on the mesh": -13.2}, "core's_part_of_a_in_HSE06_MHz": 3.43, "axial_b_MHz": {"HSE06": 1.27, "DD-PBE0": 1.13, "r²SCAN": 1.13, "PBEsol": 0.96, "PBEsol on the mesh": 0.91}, "principal_values_in_HSE06_MHz": [-19.1, -18.0, -14.7], "axis_of_b_in_HSE06": "0.09 0.40 0.91"}, {"nucleus": "²⁹Si", "count": 2, "place_Å": "-1.54 -2.67 0.96", "from_the_nearest_atom_with_the_most_spin_Å": 3.09, "neighbours": "4 C at 1.85 to 1.89 Å", "spin_on_each_atom": {"HSE06": 0.004, "DD-PBE0": 0.005, "r²SCAN": 0.005, "PBEsol": 0.006, "PBEsol on the mesh": 0.006}, "spin_in_its_sphere_in_HSE06": {"s": 0.002, "p": 0.003, "d": -0.001}, "isotropic_a_MHz": {"HSE06": -16.1, "DD-PBE0": -17.0, "r²SCAN": -19.3, "PBEsol": -19.4, "PBEsol on the mesh": -14.8}, "axial_b_MHz": {"HSE06": -1.12, "DD-PBE0": -1.14, "r²SCAN": -1.16, "PBEsol": -1.12, "PBEsol on the mesh": -1.1}, "principal_values_in_HSE06_MHz": [-18.4, -15.3, -14.7], "axis_of_b_in_HSE06": "0.65 0.64 -0.41"}, {"nucleus": "¹³C", "count": 1, "place_Å": "0.01 0.02 2.90", "from_the_nearest_atom_with_the_most_spin_Å": 2.07, "neighbours": "3 Si at 1.85 Å and 1 V at 2.07 Å", "spin_on_each_atom": {"HSE06": 0.005, "DD-PBE0": 0.008, "r²SCAN": 0.008, "PBEsol": 0.013, "PBEsol on the mesh": 0.013}, "spin_in_its_sphere_in_HSE06": {"s": -0.002, "p": -0.007}, "isotropic_a_MHz": {"HSE06": -12.9, "DD-PBE0": -12.1, "r²SCAN": -10.3, "PBEsol": -11.3, "PBEsol on the mesh": -11.8}, "core's_part_of_a_in_HSE06_MHz": 1.11, "axial_b_MHz": {"HSE06": -1.35, "DD-PBE0": -1.42, "r²SCAN": -1.47, "PBEsol": -1.48, "PBEsol on the mesh": -1.29}, "principal_values_in_HSE06_MHz": [-15.6, -11.7, -11.4], "axis_of_b_in_HSE06": "0.00 1.00 0.02"}], "agreement_between_methods": {"about": "Each is against HSE06. The overlap is 1 − Σ|s − s′|/Σ(|s| + |s′|) over all atoms, and is 1 where their spins are the same. The counts and the mean are over the shells above that have a principal value of 5 MHz or more in HSE06, and the mean is of the changes' sizes, in the principal value whose axis lies nearest to that of HSE06's largest.", "DD-PBE0": {"overlap_of_the_atoms'_spins": 0.97, "shells_with_the_same_sign_of_a": "8 of 8", "same_strongest_shell": true, "mean_change_in_the_largest_principal_value_percent": 8}, "r²SCAN": {"overlap_of_the_atoms'_spins": 0.96, "shells_with_the_same_sign_of_a": "8 of 8", "same_strongest_shell": true, "mean_change_in_the_largest_principal_value_percent": 16}, "PBEsol": {"overlap_of_the_atoms'_spins": 0.89, "shells_with_the_same_sign_of_a": "8 of 8", "same_strongest_shell": true, "mean_change_in_the_largest_principal_value_percent": 21}}, "host_crystal": {"space_group": "P6_3mc", "primitive_cell_Å": ["3.0779 0.0000 0.0000", "-1.5390 2.6655 0.0000", "0.0000 0.0000 10.0772"], "supercell_matrix": [[0, 4, 0], [2, -1, -1], [-5, -2, 0]], "nearest_image_Å": 12.3}, "run_times": ["a rough start in PBEsol or PBEsol+U, an HSE06 relaxation, and the couplings in HSE06 and then in the three other methods, and in PBEsol on a mesh, in VASP (161 atoms): 7,058 s on 16 vCPUs (AMD EPYC)."]}